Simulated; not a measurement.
{"formula": "Ir2ZrIn", "space_group": "I4/mmm", "property": "electron–phonon coupling and superconductivity", "method": {"name": "Harmonic phonons and their coupling to the electrons by linear response in PBEsol, with spin–orbit coupling, and then the isotropic Eliashberg equations, with an assumed μ* of 0.13, the conventional value (arXiv:cond-mat/9604124), which we take at the phonons' root mean square energy", "program": "dft", "known_error": "In our tests on 11 heavy superconductors it gave 0.4 to 3.4 times the measured transition temperatures, and typically 0.8 times."}, "notes": ["The mesh of phonons stands for a supercell 11 Å wide. The electrons' smearing of 0.4 eV, with which the phonons were calculated, can hide a weak charge-density wave. For the sums over the Fermi surface, the phonons and their coupling were interpolated onto a much denser mesh.", "A transition temperature of zero means that none was found down to 0.1 K.", "It's in PBEsol since we don't run r²SCAN's linear response with spin–orbit coupling."], "caution": "Some of these results are doubtful; see the notes after them.", "values": {"electron_phonon_coupling_lambda": 0.19, "lambda_by_the_element_that_moves": {"Ir": 0.12, "Zr": 0.04, "In": 0.04}, "three_lowest_branches_share_of_lambda_percent": 46, "most_strongly_coupled_share_of_the_zone_that_gives_half_of_lambda_percent": 36, "superconducting_temperature_K": 0.0, "superconducting_temperature_at_other_mu_star_K": {"0.10": 0, "0.16": 0}, "superconducting_temperature_anisotropic_K": 0.0, "sommerfeld_coefficient_with_phonon_enhancement_mJ_per_K2_per_mol_of_formula_units": 3.0, "states_of_both_spins_at_fermi_level_per_eV_per_atom": 0.27, "plasma_energy_eV": 5.0, "root_mean_square_fermi_speed_1e6_m_per_s": 0.78, "coupling_weighted_logarithmic_mean_phonon_energy_meV": 13, "coupling_weighted_root_mean_square_phonon_energy_meV": 16, "lambda_times_mean_square_phonon_energy_meV2": 49, "phonon_energy_below_which_half_of_lambda_lies_meV": 13, "highest_phonon_energy_meV": 31}, "structure": {"cell": {"a": 4.329, "c": 7.295}, "sites": [["Ir", "4d", 0, 0.5, 0.25], ["Zr", "2a", 0, 0, 0], ["In", "2b", 0, 0, 0.5]], "relaxed_in": "r²SCAN", "starting_structure": "a calculated one from the Open Quantum Materials Database"}, "ground_state": {"method": "r²SCAN", "program": "dft", "energy_above_hull_meV_per_atom": 0, "magnetic_order": "none"}, "notes_on_the_results": {"notes": ["The values aren't for the structure given, but for the one to which it relaxes again in PBEsol without spin–orbit coupling, where its volume is 1.8% smaller.", "With an eighth of the points on the mesh for the Fermi surface, λ comes out 1% lower. The full mesh's density of states is within 3% of the converged one. The phonons' own mesh wasn't refined. At q = (0.5, 0, 0.5) in the reciprocal axes of the cell that is given, where a distortion would double the primitive cell, the phonons are merely interpolated, so an instability there could be missed."]}, "run_times": {"this_property": ["PBEsol single point (4 atoms, 128 k-points): 6 s on 4 vCPUs (Intel Xeon).", "PBEsol relaxation (4 atoms, 600 k-points, 5 steps): 12 s on 4 vCPUs (Intel Xeon).", "PBEsol relaxation (4 atoms, 3,456 k-points, 5 steps): 9 s on 16 vCPUs (Intel Xeon).", "PBEsol+SOC DFPT electron–phonon coupling with its ground state, Boltzmann resistivity and Eliashberg equations (4 atoms, 432 k-points, 16-point q-mesh, 8,192-point fine k- and q-mesh): 5.7 h on 60 vCPUs (Intel Xeon).", "Together these used 341 vCPU-hours."]}}